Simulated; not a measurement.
{"formula": "Ba2LaBiO6", "space_group": "Fm-3m", "property": "relaxed structure and formation energy", "method": {"name": "r²SCAN", "program": "dft", "known_error": "On oxides and halides in our tests, it missed measured formation enthalpies by 0.07 eV per atom and volumes by 1% on average. Its competing phases and elements may have used any of our builds. Put on one zero, their energies agreed within 0.13 meV per atom in nine of ten, but about one magnetic run in fifty ended in another state."}, "notes": ["A learned potential took the relaxation's first steps, and DFT finished it. No distortion of lower symmetry was looked for, except any that an order of spins or orbitals brings, so the crystal may be unstable against one.", "The values with spin–orbit coupling rest on a further run, with no atom moved. All the others leave it out. In our tests on four compounds of Pb, formation energies lay 0.12 eV per atom below measured enthalpies on average without the coupling, and 0.03 below with it.", "The hull is built from a list of measured and predicted phases of these elements, in the same method. Most of those were relaxed by a learned potential and then loosely by DFT, which in a few left the potential's cell as it was.", "Without spin–orbit coupling, which lowers free atoms of Tl, Pb, Bi and Po, the cohesive energy is too high.", "The formation energy is relative to bcc Ba, double hcp La, rhombohedral Bi and O₂ molecules.", "The gap in r²SCAN is typically 20 to 30% too narrow, by our tests."], "values": {"formation_energy_eV_per_atom": -2.57, "energy_above_hull_meV_per_atom": 29, "cohesive_energy_eV_per_atom": 5.3, "band_gap_eV": 2.93, "gap_is_direct": false, "least_direct_gap_eV": 3.04, "density_g_per_cm3": 6.9, "volume_Å3_per_atom": 17.29, "magnetic_order": "none", "formation_energy_with_spin_orbit_eV_per_atom": -2.524, "band_gap_with_spin_orbit_eV": 2.86, "least_direct_gap_with_spin_orbit_eV": 3.08, "dimensions_of_bonding": 3, "is_polar": false, "nearest_neighbours_Å": {"Bi–O": 2.09, "La–O": 2.33, "Ba–O": 3.13}, "neighbours": {"Ba": "12 O at 3.13 Å [BaO₁₂ cuboctahedron]", "La": "6 O at 2.33 Å [LaO₆ octahedron]", "Bi": "6 O at 2.09 Å [BiO₆ octahedron]", "O": "1 Bi at 2.09 Å, 1 La at 2.33 Å and 4 Ba at 3.13 Å"}, "shortest_distances_of_other_pairs_Å": {"Ba–La": 3.83, "Ba–Bi": 3.83}, "lowest_mixture_of_other_formulas": [{"formula": "Ba4Bi2O9", "space_group": "P-1", "share_of_atoms": 0.75, "formation_energy_eV_per_atom": -2.152, "structure_is_by_analogy": true}, {"formula": "La2O3", "space_group": "P-3m1", "share_of_atoms": 0.25, "formation_energy_eV_per_atom": -3.683, "structure_is_from": "the Materials Project"}], "energy_above_that_mixture_meV_per_atom": -36}, "measured": ["Measured on Ba2LaBiO6 (C2/m): band gap 1.6 eV (optical absorption).", "Measured on Ba2LaBiO6 (phase not stated): optical gap 1.77 eV (powder, square-root (indirect-type) extrapolation, diffuse reflectance).", "Measured on Ba2LaBiO6 (monoclinic double perovskite, C2/m): optical gap 1.77 eV (powder, diffuse reflectance)."], "structure": {"cell": {"a": 8.843}, "sites": [["Ba", "8c", 0.25, 0.25, 0.25], ["La", "4a", 0, 0, 0], ["Bi", "4b", 0.5, 0.5, 0.5], ["O", "24e", 0.2635, 0, 0]], "relaxed_in": "r²SCAN", "before_relaxation": {"source": "a calculated one from the Open Quantum Materials Database", "space_group": "Fm-3m", "cell": {"a": 8.828}, "sites": [["Ba", "8c", 0.25, 0.25, 0.25], ["La", "4a", 0, 0, 0], ["Bi", "4b", 0.5, 0.5, 0.5], ["O", "24e", 0.2617, 0, 0]]}}, "notes_on_the_results": {"notes": ["Through its 12 O, Ba shares faces with 6 Ba, 4 La and 4 Bi, and corners with 12 Ba. Through its 6 O, La shares faces with 8 Ba, and corners with 6 Bi. Through its 6 O, Bi shares faces with 8 Ba, and corners with 6 La.", "The crystal lies 29 meV per atom above another structure of this formula, one from the Materials Project in space group C2/m. That structure has a formation energy of −2.599 eV per atom and 17.0 Å³ per atom, and is listed with 10 atoms in its primitive cell. On its own mesh of k-points, that structure's gap is 2.6 eV in r²SCAN. The Materials Project or the COD lists a sample in that space group.", "No moments survive from a start with parallel spins.", "The band gap is indirect, from a point near k = (0.52, 0.52, 0.05) to X. The least direct gap lies at X. Here k is in the reciprocal axes of the conventional cell."]}, "run_times": {"relaxation_and_ground_state": ["The learned potential PET-MAD, first guess at the structure, which DFT may not use (10 atoms): 17 s on 4 vCPUs (Intel Xeon).", "r²SCAN single point, 3 runs (10 atoms): from 5 s (4×4×4 k-mesh) to 7 s (6×6×6 k-mesh) on 4 vCPUs (AMD EPYC), summing to 18 s.", "r²SCAN relaxation (10 atoms, 4×4×4 k-mesh, 5 steps): 8 s on 4 vCPUs (AMD EPYC).", "r²SCAN single point with band energies, 2 runs (10 atoms, 4×4×4 k-mesh): 7 s (bands at 20 k-points) and 8 s (bands at 32 k-points) on 4 vCPUs (AMD EPYC).", "r²SCAN+SOC single point with band energies (10 atoms, 4×4×4 k-mesh, bands at 7 k-points): 12 s on 4 vCPUs (AMD EPYC).", "Together these used 4.7 vCPU-minutes."]}}